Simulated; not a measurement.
{"formula": "NaRa3PdO6", "space_group": "R-3c", "property": "relaxed structure and formation energy", "method": {"name": "r²SCAN", "program": "dft", "known_error": "On oxides and halides in our tests, it missed measured formation enthalpies by 0.07 eV per atom and volumes by 1% on average."}, "notes": ["A learned potential took the relaxation's first steps, and DFT finished it. No distortion of lower symmetry was looked for, except any that an order of spins or orbitals brings, so the crystal may be unstable against one.", "The values with spin–orbit coupling rest on a further run, with no atom moved and the spins started along c. All the others leave it out.", "The hull is built from a list of measured and predicted phases of these elements, in the same method. Most of those were relaxed by a learned potential and then loosely by DFT, which in a few left the potential's cell as it was.", "In our tests the cohesive energies of 22 transition metals missed by 0.4 eV per atom on average, and a compound carries its elements' errors in proportion.", "The states at the Fermi level are averaged over about 0.1 eV.", "The formation energy is relative to bcc Na, bcc Ra, fcc Pd (ferromagnetic in r²SCAN, unlike the real metal; the moments lower that metal by about 10 meV per Pd atom) and O₂ molecules.", "Our list of phases has no other structure of this formula, so none was compared.", "Nearly all the compounds of Ra from which the hull is built are copies of like elements' compounds, so a missing competing phase is likelier than usual.", "Radium has no stable isotope, so this crystal is radioactive.", "Without a U, r²SCAN can turn an insulating oxide or halide with moments into a metal.", "r²SCAN can give a metal moments that are too large, or that the real one lacks, and can choose the wrong order."], "caution": "Some of these results are doubtful; see the notes after them.", "values": {"formation_energy_eV_per_atom": -1.934, "energy_above_hull_meV_per_atom": 0, "cohesive_energy_eV_per_atom": 4.35, "band_gap_eV": 0.0, "states_at_fermi_level_per_eV_per_atom": 0.54, "unenhanced_sommerfeld_coefficient_mJ_per_K2_per_mol_of_atoms": 1.28, "density_g_per_cm3": 8.02, "volume_Å3_per_atom": 17.0, "magnetic_order": "ferromagnetic", "kind_of_order_is_decided_in_this_method": true, "net_moment_μB_per_formula_unit": 1.0, "formation_energy_with_spin_orbit_eV_per_atom": -1.94, "band_gap_with_spin_orbit_eV": 0.0, "states_at_fermi_level_with_spin_orbit_per_eV_per_atom": 0.55, "dimensions_of_bonding": 3, "is_polar": false, "nearest_neighbours_Å": {"Pd–O": 2.02, "Na–O": 2.45, "Ra–O": 2.78}, "neighbours": {"Na": "6 O at 2.45 Å [distorted NaO₆ trigonal prism]", "Ra": "8 O at 2.78 to 2.93 Å", "Pd": "6 O at 2.02 Å [PdO₆ octahedron]", "O": "1 Pd at 2.02 Å, 1 Na at 2.45 Å and 4 Ra at 2.78 to 2.93 Å"}, "shortest_distances_of_other_pairs_Å": {"Na–Pd": 3.02, "Ra–Pd": 3.48, "Na–Ra": 3.71, "Ra–Ra": 3.89}, "lowest_mixture_of_other_formulas": [{"formula": "Ra4PdO6", "space_group": "R-3c", "share_of_atoms": 0.5, "formation_energy_eV_per_atom": -2.141, "structure_is_by_analogy": true}, {"formula": "Na2PdO3", "space_group": "Fddd", "share_of_atoms": 0.273, "formation_energy_eV_per_atom": -1.252, "structure_is_by_analogy": true}, {"formula": "RaO2", "space_group": "I4/mmm", "share_of_atoms": 0.136, "formation_energy_eV_per_atom": -1.966, "structure_is_by_analogy": true}, {"formula": "RaO", "space_group": "Fm-3m", "share_of_atoms": 0.091, "formation_energy_eV_per_atom": -2.527, "structure_is_by_analogy": true}], "energy_above_that_mixture_meV_per_atom": -24}, "structure": {"cell": {"a": 10.347, "c": 12.099}, "sites": [["Na", "6a", 0, 0, 0.25], ["Ra", "18e", 0.3586, 0, 0.25], ["Pd", "6b", 0, 0, 0], ["O", "36f", 0.0166, 0.1651, 0.4007]], "relaxed_in": "r²SCAN", "before_relaxation": {"source": "a guess, made by putting other elements into another crystal's structure, with its cell estimated from like compounds, by learned potentials and a fit to DFT's volumes", "space_group": "R-3c", "cell": {"a": 10.175, "c": 12.231}, "sites": [["Na", "6a", 0, 0, 0.25], ["Ra", "18e", 0.3642, 0, 0.25], ["Pd", "6b", 0, 0, 0], ["O", "36f", 0.019, 0.1735, 0.3985]]}}, "notes_on_the_results": {"notes": ["Through its 6 O, Na shares faces with 2 Pd, edges with 9 Ra, and corners with 6 Ra. Through its 8 O, Ra shares faces with 4 Ra and 2 Pd, edges with 3 Na and 4 Ra, and corners with 2 Na, 4 Ra and 2 Pd. Through its 6 O, Pd shares faces with 2 Na and 6 Ra, and corners with 6 Ra.", "The relaxed crystal is itself among the listed phases, one built by analogy with a form of NaBa₃PdO₆.", "The Pd ions lie on a symmetry axis and, by a rough count from the net moment, may have their d level partly filled. Uniform strains that split it led to no clearly lower state, but no run started from a Jahn–Teller distortion that alternates from ion to ion. So r²SCAN could have missed a gap that needs such a distortion, or an order of the orbitals or charges.", "Its Fermi level lies about 0.2 eV below a gap of about 2.1 eV, with 2 holes between them for every 22 atoms."]}, "run_times": {"relaxation_and_ground_state": ["The learned potential PET-MAD, first guess at the structure, which DFT may not use (22 atoms): 21 s on 4 vCPUs (Intel Xeon).", "r²SCAN single point, 3 runs (22 atoms): from 36 s (108 k-points, light settings) to 70 s (54 k-points, spin-polarised, light settings) on 4 vCPUs (Intel Xeon), summing to 2.9 min.", "r²SCAN single point, 13 runs (spin-polarised): from 12 s (22 atoms, 108 k-points, light settings) to 10 min (88 atoms, 32 k-points, light settings) on 16 vCPUs, summing to 33 min.", "r²SCAN single point (88 atoms, 64 k-points, spin-polarised): 12 min on 32 vCPUs (Intel Xeon).", "r²SCAN relaxation, 2 runs (spin-polarised): 2.2 min (22 atoms, 108 k-points, 6 steps) and 8.6 min (44 atoms, 54 k-points, 5 steps) on 16 vCPUs (Intel Xeon).", "r²SCAN single point with band energies, 2 runs (22 atoms, 256 k-points, spin-polarised): 45 s (bands at 33 k-points) and 3.2 min (bands at 103 k-points) on 16 vCPUs.", "r²SCAN single point with density of states (22 atoms, 54 k-points, 432-point k-mesh for the density of states, spin-polarised): 27 s on 16 vCPUs (AMD EPYC).", "r²SCAN+SOC single point with density of states (22 atoms, 54 k-points, 432-point k-mesh for the density of states): 4.5 min on 16 vCPUs (AMD EPYC).", "Together these used 21 vCPU-hours."]}}